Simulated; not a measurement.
{"formula": "V3FeRu4", "space_group": "R-3m", "property": "orbital make-up of the electronic states", "method": {"name": "r²SCAN, with Löwdin's projections of the states", "program": "our DFT code", "known_error": "In our tests on 61 crystals, our DFT code and VASP agreed within 0.05 eV on a centre and 1 point on a share nine times in ten, but another choice of orbitals often changes a share by 10 to 60% of itself, and typically moves a centre by 0.1 eV, or by 0.3 for an early metal's d and 0.7 for a metal's p."}, "notes": ["Our DFT code projects the states on free atoms' orbitals, made orthogonal by Löwdin's method, and our own script averages over energy, so counts and shares are approximate.", "A shell's centre is the mean energy of the middle 80% of its filled states, over all its element's atoms, and its marks are the means around their 10% and 90% points. Its count includes its share of the bonds, so a formally empty shell has one too.", "Energies are from the Fermi level, and states are counted down to −12 eV, or −17 for V 3d. A shell may have gaps between its marks, so its centre is a mean and needn't be a level. Weight in a distant band can pull a mark far out, and the centre too.", "Densities of states are of both spins, and are converged to about 5%, except beside narrow peaks and in dips. Those at the Fermi level are averaged over about 0.1 eV, so beside a steep edge they take in its tail.", "The rest of the states lies in shells that aren't named, such as most elements' outer s, or in no orbital, as between the atoms. Most metals' empty p shells aren't projected on, so their neighbours' counts and shares take in part of that weight.", "The remaining notes are on the crystal's structure and ground state.", "r²SCAN can give a metal moments that are too large, or that the real one lacks, and can choose the wrong order."], "structure": {"cell": {"a": 4.22, "c": 20.703}, "sites": [["V", "3a", 0, 0, 0], ["V", "6c", 0, 0, 0.2457], ["Fe", "3b", 0, 0, 0.5], ["Ru", "6c", 0, 0, 0.122], ["Ru", "6c", 0, 0, 0.3722]], "relaxed_in": "r²SCAN", "starting_structure": "a calculated one from the Alexandria database"}, "values": {"filled_shells": {"V 3d": {"electrons_per_atom": 3.8, "centre_eV": -2.85, "lower_mark_eV": -5.0, "upper_mark_eV": -0.5}, "Fe 3d": {"electrons_per_atom": 6.4, "centre_eV": -3.76, "lower_mark_eV": -5.5, "upper_mark_eV": -1.2}, "Ru 4d": {"electrons_per_atom": 7.3, "centre_eV": -3.43, "lower_mark_eV": -5.3, "upper_mark_eV": -1.5}}, "states_at_the_fermi_level_per_eV_per_atom": 0.75, "mean_states_per_eV_per_atom_in_ranges_from_the_fermi_level": {"−1.5 to 0 eV": 0.57, "−0.3 to 0 eV": 0.62, "0 to 0.3 eV": 0.94, "0 to 1.5 eV": 1.71}, "shares_at_the_fermi_level_percent": {"V 3d": 52, "Ru 4d": 23, "Fe 3d": 19, "the rest": 5}, "states_at_the_fermi_level_per_eV_per_atom_of_its_element": {"V 3d": 1.05, "Fe 3d": 1.16, "Ru 4d": 0.35}}, "ground_state": {"method": "r²SCAN", "program": "our DFT code", "energy_above_hull_meV_per_atom": 0, "magnetic_order": "ferrimagnetic"}, "notes_on_the_results": {"notes": ["Within 1.5 eV of the Fermi level the density of states, per eV and atom and averaged over about 0.1 eV, is highest (2.26) at +1.05 eV. Within 1.5 eV of the Fermi level it is lowest (0.41) at −0.75 eV."]}, "run_times": {"this_property": ["Our DFT code, r²SCAN single point with density of states (8 atoms, 10×10×10 k-mesh, 18×18×18 k-mesh for the density of states, spin-polarised): 55 s on 16 vCPUs (AMD EPYC)."]}}